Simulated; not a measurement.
{"formula": "Cs3Cr2Br9", "space_group": "P6_3/mmc", "property": "effective masses", "method": {"name": "r²SCAN+U+rVV10 without spin–orbit coupling or phonons, as the bare bands' conductivity masses, averaged over each edge's carriers at 300 K", "program": "The DFT code and BoltzTraP2 26.3.1"}, "notes": ["A carrier's mass is the harmonic mean over directions.", "The distance to the next band is the least at one k-point, among the states within 0.1 eV of the edge.", "The masses are averaged over magnetic domains.", "The moments are held in their order, which a real crystal may have lost at 300 K. Another order, even of nearly the same energy, can halve or double a heavy mass.", "These masses can depend strongly on the U, and with the same U two codes differed by a quarter in one of our tests. Real carriers in such a crystal may hop as small polarons, which are left out.", "The remaining notes are on the crystal's structure and ground state.", "In our tests on five chlorides and bromides, the gap in r²SCAN with a U was up to 1.5 eV too narrow.", "r²SCAN+U+rVV10 can choose the wrong magnetic order, or give one to a crystal that really has none."], "caution": "Some of these results are doubtful; see the notes after them.", "values": {"electron_mass_mₑ": 3.6, "electron_masses_by_direction_mₑ": {"in the ab plane": 3.7, "along c": 3.5}, "electron_density_of_states_mass_mₑ": 3.4, "effective_density_of_conduction_states_at_300_K_per_cm3": 1.6e+20, "distance_to_the_next_conduction_band_of_its_spin_eV": 0.0, "hole_mass_mₑ": 3.6, "hole_masses_by_direction_mₑ": {"in the ab plane": 3.0, "along c": 6.6}, "hole_density_of_states_mass_mₑ": 2.8, "effective_density_of_valence_states_at_300_K_per_cm3": 1.2e+20, "distance_to_the_next_valence_band_of_its_spin_eV": 0.0}, "structure": {"cell": {"a": 7.481, "c": 18.653}, "sites": [["Cs", "2b", 0, 0, 0.25], ["Cs", "4f", "1/3", "2/3", 0.076], ["Cr", "4f", "1/3", "2/3", 0.6605], ["Br", "6h", 0.5124, 0.0248, 0.25], ["Br", "12k", 0.174, 0.348, 0.5895]], "relaxed_in": "r²SCAN+U+rVV10 (U = 1 eV on Cr)", "starting_structure": "a measured one from the Crystallography Open Database"}, "ground_state": {"method": "r²SCAN+U+rVV10", "program": "dft", "energy_above_hull_meV_per_atom": 0, "magnetic_order": "antiferromagnetic"}, "notes_on_the_results": {"notes": ["The magnetic cell is twice as large as the crystal's primitive cell. That folds the bands, so the next band can be the same one, brought from another wavevector."], "on_the_method": {"known_error": "We have no test on magnets or on bands as narrow as its electrons' and holes', whose masses depend strongly on the functional and the U, and whose real carriers often hop as small polarons."}}, "run_times": {"this_property": ["r²SCAN+U+rVV10 single point with band energies, 8 runs (56 atoms, 36 k-points, spin-polarised): from 95 s (bands at 12 k-points) to 8.0 min (bands at 160 k-points) on 16 vCPUs (AMD EPYC), summing to 44 min.", "BoltzTraP2, band interpolation and Boltzmann transport (56 atoms, 68 bands, 191 irreducible k-points): 10 s on 4 vCPUs (Intel Xeon).", "Together these used 12 vCPU-hours."]}}